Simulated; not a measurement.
{"formula": "Nb6MoCo", "space_group": "I4/mmm", "property": "electric field gradients and quadrupole couplings", "method": {"name": "r²SCAN", "program": "dft", "known_error": "In our tests on 74 crystals, none a known magnet or with a U, 83 quadrupole couplings lay typically 10% from the measured ones, but small ones can be far off, and in four salts with nearly degenerate d orbitals Fe's Mössbauer splittings were mostly 1.6 to 3 times too large."}, "notes": ["The gradients are for atoms at rest. Vzz is the tensor's principal value of largest size. A coupling is the size of eQVzz/h, for the isotope's tabulated quadrupole moment Q (Stone, IAEA, INDC(NDS)-0833, 2021). A site's number counts its element's sites in the structure's order.", "The gradients are those of the magnetic state, whose order, uneven filling of the orbitals or slight distortion can give a site a gradient or an asymmetry that the structure's symmetry forbids. Where it makes a site's atoms differ, the largest is given. An NQR line leaves out the hyperfine field of that order, which would split it.", "The remaining notes are on the crystal's structure and ground state.", "r²SCAN puts the magnetic metals Cr, Fe and Co too low in energy beside many of their compounds, so one that has been made can seem unstable, most of all where that element is among its competing phases.", "r²SCAN can give a metal moments that are too large, or that the real one lacks, and can choose the wrong order."], "caution": "Some of these results are doubtful; see the notes after them.", "structure": {"cell": {"a": 4.547, "c": 13.057}, "sites": [["Nb", "4e", 0, 0, 0.2478], ["Nb", "8g", 0, 0.5, 0.1199], ["Mo", "2a", 0, 0, 0], ["Co", "2b", 0, 0, 0.5]], "relaxed_in": "r²SCAN", "starting_structure": "a calculated one from the Alexandria database"}, "values": {"sites": {"Nb1": {"Vzz_1e21_V_per_m2": 2.92, "asymmetry": 0.0, "Vzz_axis": "along c", "isotope": "93Nb", "quadrupole_coupling_size_MHz": 22.6, "highest_NQR_line_MHz": 3.77}, "Nb2": {"Vzz_1e21_V_per_m2": 1.07, "asymmetry": 0.46, "Vzz_axis": "along c", "isotope": "93Nb", "quadrupole_coupling_size_MHz": 8.29, "highest_NQR_line_MHz": 1.36}, "Mo": {"Vzz_1e21_V_per_m2": -10.4, "asymmetry": 0.0, "isotope": "95Mo", "quadrupole_coupling_size_MHz": 5.55, "highest_NQR_line_MHz": 1.67}, "Co": {"Vzz_1e21_V_per_m2": -0.81, "asymmetry": 0.0, "isotope": "59Co", "quadrupole_coupling_size_MHz": 8.23, "highest_NQR_line_MHz": 1.76}}}, "ground_state": {"method": "r²SCAN", "program": "dft", "energy_above_hull_meV_per_atom": 44, "magnetic_order": "ferromagnetic", "kind_of_order_is_decided_in_this_method": false}, "notes_on_the_results": {"notes": ["By Löwdin's projections, Nb1's d orbitals hold 4.36 electrons, and dxy + dx²−y² − (dxz + dyz)/2 − dz² is +0.01, with z along the axis of Vzz; Nb2's d orbitals hold 4.31 electrons, and dxy + dx²−y² − (dxz + dyz)/2 − dz² is 0.00, with z along the axis of Vzz. These counts move charge from anions to cations, so they compare only between sites with like neighbours, and to about 0.03 electron. A positive imbalance makes Vzz more positive, but uneven p orbitals, which aren't counted, often outweigh it.", "At Mo and Co, a coarser mesh of k-points may change the gradient by up to a quarter, or by 0.04 × 10²¹ V/m² where it is small.", "The remaining notes are on the crystal's structure and ground state.", "The magnetic order is undecided, since the lowest states are too close to rank with confidence."]}, "run_times": {"this_property": ["r²SCAN single point with electric field gradients, 2 runs (8 atoms, spin-polarised): 18 s (1,600 k-points) and 47 s (3,087 k-points) on 16 vCPUs (AMD EPYC).", "r²SCAN single point (8 atoms, 784 k-points, spin-polarised): 77 s on 4 vCPUs (AMD EPYC).", "Together these used 22 vCPU-minutes."]}}